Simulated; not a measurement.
{"material": "amorphous Ge₂₂Te₅₅Se₂₃", "nominal_atomic_percent": {"Ge": 22.0, "Se": 23.0, "Te": 55.0}, "how_its_cells_were_made": "A learned potential (a NEP) cooled 6 melts of about 100 atoms (starting temperature 1200 K) at 0.7 K/ps, under 0.3 GPa, and another, PET-MAD, annealed them. VASP, in r²SCAN+rVV10 without spin, then relaxed each glass's atoms and volume at 0 K. The melts were cooled under a load, which was chosen to bring six trial glasses near their measured densities. So fast a quench leaves more disorder than a real glass has, and the composition may really crystallise or unmix.", "cell": "Number 2 of 6. One cell's values scatter about the glass's.", "atoms_in_the_cell": {"Ge": 22, "Se": 23, "Te": 55}, "structure": {"method": "A learned potential's quench, last relaxed in r²SCAN+rVV10 by our DFT code.", "cubic_cell_side_angstrom": 15.052, "positions_angstrom": {"Ge": [[3.72, 2.63, 5.66], [6.25, 6.35, 8.55], [2.55, 3.11, 0.65], [1.49, 10.78, 6.73], [12.07, 0.98, 14.58], [14.94, 9.16, 11.76], [9.52, 6.86, 12.66], [2.96, 6.29, 1.31], [6.96, 13.07, 14.49], [2.01, 1.15, 2.19], [4.2, 3.28, 9.1], [3.1, 3.25, 12.07], [14.19, 13.55, 5.31], [14.6, 14.19, 1.43], [3.63, 13.45, 8.12], [9.86, 5.75, 8.61], [0.32, 5.41, 11.56], [11.38, 14.73, 7.85], [0.9, 0.19, 5.81], [0.77, 7.99, 9.04], [7.19, 13.08, 7.32], [2.05, 9.31, 3.15]], "Se": [[8.92, 13.0, 5.73], [2.74, 7.97, 14.65], [7.63, 14.75, 9.0], [13.93, 9.36, 9.55], [2.53, 5.51, 12.47], [7.8, 4.57, 8.9], [12.37, 0.08, 5.66], [2.82, 11.28, 8.66], [10.76, 6.79, 10.58], [4.45, 14.22, 10.26], [1.55, 8.36, 6.81], [5.1, 13.5, 6.22], [14.66, 1.28, 2.52], [0.28, 5.68, 9.18], [2.46, 1.72, 13.77], [4.08, 5.45, 8.11], [13.28, 13.97, 14.49], [1.77, 14.93, 7.98], [5.09, 1.81, 7.45], [2.11, 2.55, 10.02], [2.93, 0.56, 4.47], [4.45, 4.56, 0.51], [6.97, 11.09, 8.66]], "Te": [[9.84, 6.57, 2.75], [11.71, 3.92, 8.22], [13.64, 8.3, 1.03], [3.64, 7.27, 3.62], [9.84, 9.87, 10.71], [10.91, 3.64, 5.57], [1.66, 4.12, 5.96], [5.78, 12.93, 1.8], [11.84, 12.47, 10.6], [5.59, 3.22, 11.29], [9.31, 1.35, 8.03], [12.72, 7.31, 6.58], [14.55, 2.34, 6.19], [14.32, 3.02, 11.63], [14.11, 11.68, 7.1], [9.99, 7.65, 6.77], [7.6, 4.02, 5.21], [6.43, 11.18, 12.81], [10.52, 12.28, 7.85], [10.54, 4.96, 14.09], [14.67, 8.39, 3.58], [10.37, 3.39, 11.8], [9.89, 13.82, 2.35], [5.71, 0.7, 2.41], [13.01, 14.91, 9.87], [6.94, 6.67, 12.66], [6.12, 0.17, 13.34], [13.79, 7.04, 12.8], [3.52, 12.5, 11.87], [7.14, 7.28, 2.45], [7.4, 9.48, 0.88], [8.98, 3.87, 2.82], [12.82, 5.47, 4.52], [2.33, 8.74, 10.97], [0.76, 4.88, 1.37], [10.62, 9.67, 3.55], [2.79, 11.36, 4.56], [8.18, 11.15, 3.0], [10.63, 9.16, 13.29], [7.33, 1.57, 0.31], [5.27, 9.68, 7.4], [13.68, 3.01, 14.34], [2.1, 13.92, 0.95], [11.25, 1.26, 1.96], [0.7, 13.05, 11.41], [6.72, 7.55, 6.28], [9.62, 13.07, 14.71], [5.15, 3.78, 3.82], [9.93, 0.97, 13.04], [6.14, 8.15, 10.49], [11.8, 10.36, 1.14], [2.85, 10.19, 0.87], [13.79, 12.35, 3.08], [14.86, 11.27, 13.27], [8.93, 12.33, 11.57]]}}, "density": {"method": "The volume that VASP's r²SCAN+rVV10 gave after the learned potential's quench.", "known_error": "It was about 4% under the measured density in 32 chalcogenide glasses and films.", "g_per_cm3": 5.08}, "thermal_conductivity": {"method": "Calculated by the harmonic theory of Allen and Feldman, in r²SCAN+rVV10 without spin, by our plane-wave PAW DFT code. That relaxed the cell's atoms again at its volume, to 0.003 eV/Å, and found its force constants by perturbation theory, at 300 eV and Γ. They were interpolated to 4×4×4 wavevectors, with the long-ranged forces of the Born charges. A mode's diffusivity sums its couplings to the others by the heat flux, and we gave that sum's delta function a Gaussian's standard deviation of 0.3 meV, which is four spacings of the lower half of the modes. The modes have Bose–Einstein statistics, and the structure is frozen at every temperature. Anharmonicity, the long free paths of sound waves, any electrons' heat and a film's interfaces are left out.", "known_error": "It usually reads low, and it failed its check on changes. For about 35 chalcogenide glasses and films at room temperature, it gave a median of about 0.75 of the measured value, and 0.6 to 1.15 for eight in ten. Most bulk selenides read about 0.7, as did Ge₂Sb₂Te₅, the best-measured film, while one laboratory's films and two Te-rich glasses mostly read high. It followed the changes among bulk Ge–Ga–Se glasses, but among like tellurides it did worse than assuming none. Other temperatures are unchecked, and many such glasses soften or crystallise below 600 K.", "cautions": ["Some of these results are doubtful; see the notes after them."], "at_300_k_w_per_m_k": 0.123, "along_x_y_and_z_at_300_k_w_per_m_k": [0.121, 0.132, 0.117], "by_temperature_w_per_m_k": {"100 K": 0.116, "150 K": 0.12, "200 K": 0.122, "250 K": 0.123, "300 K": 0.123, "400 K": 0.124, "500 K": 0.124, "600 K": 0.124}, "notes_on_the_results": {"cautions": ["In this cell, some interpolated modes away from Γ are imaginary, and are left out."]}}, "dielectric_response": {"method": "Perturbation theory in r²SCAN+rVV10 by our DFT code, on one shifted k-point, with the ions' part from the harmonic modes at Γ. One soft mode can dominate that part in a cell.", "known_error": "These weren't checked against measurements, and defect levels in a quenched cell's gap can inflate them. In 99 chalcogenide cells the electronic constant was a median 6% above that of a method in VASP, and the static one 9%. In this cell, the program warned that the k-points may be too few for this response.", "electronic_dielectric_constant": 11.8, "static_dielectric_constant": 19.1, "mean_born_charges_e": {"Ge": 2.32, "Se": -1.54, "Te": -0.28}}, "run_times": ["r²SCAN+rVV10 relaxation, perturbation theory with a field and Allen–Feldman sums in our DFT code (100 atoms): 2,623 s on 16 vCPUs (AMD EPYC)."]}